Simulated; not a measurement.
{"formula": "Hf2Sb", "space_group": "I4/mmm", "property": "magnetic ground state among collinear orders", "method": {"name": "r²SCAN", "program": "dft", "known_error": "On metals with no moment on V to Ni or in an f shell in our tests, it told rightly whether a magnet has a net moment or is an antiferromagnet in 4 of 7, gave moments to 7 of 18 that have no magnetic order, and made weak magnets' moments several times too large. Its competing phases and elements may have used any of our builds. Put on one zero, their energies agreed within 0.13 meV per atom in nine of ten, but about one magnetic run in fifty ended in another state."}, "notes": ["The moments are spins alone, and a site's is that within a sphere whose radius is about 0.4 of its atom's shortest bond.", "The values with spin–orbit coupling rest on a further run, with no atom moved and the spins started along c. All the others leave it out."], "caution": "Some of these results are doubtful; see the notes after them.", "structure": {"cell": {"a": 3.698, "c": 9.509}, "sites": [["Hf", "4e", 0, 0, 0.3379], ["Sb", "2a", 0, 0, 0]], "relaxed_in": "r²SCAN", "starting_structure": "a calculated one from the Alexandria database"}, "values": {"magnetic_order": "antiferromagnetic", "kind_of_order_is_decided_in_this_method": true, "net_moment_μB_per_formula_unit": 0.0, "site_moments_μB": {"Hf": [0.16, -0.16]}, "with_spin_orbit": {"sizes_of_spin_moments_μB": {"Hf": 0.14}}, "without_it_on_the_same_k_points": {"sizes_of_spin_moments_μB": {"Hf": 0.15}}, "list_of_orders": [{"order": "the ground state's order (spins opposed in 4/5 of the Hf–Hf pairs at 3.10 Å)", "energy_meV_per_magnetic_atom": -4.5}, {"order": "parallel spins (0.1 μB on Hf)", "energy_meV_per_magnetic_atom": 0}, {"order": "no moments", "energy_meV_per_magnetic_atom": 2.3}]}, "ground_state": {"method": "r²SCAN", "program": "dft", "energy_above_hull_meV_per_atom": 68}, "notes_on_the_results": {"notes": ["By their coarse meshes of k-points, the list's energies can be several meV off.", "The crystal lies 68 meV per atom above another structure of this formula, one built by analogy with a form of Hf₂As, in space group Pnnm.", "Spins are parallel out to 3.08 Å, and opposed in all of the Hf–Hf pairs at 3.10 Å and in none at 3.70 Å. The spins form alternating (100) layers, 1.8 Å apart. Only some starts reach its moments, and DFT often gives such a metal moments that the real one lacks, so this one's may not be real.", "This is the lowest state found from nine collinear starts. The list's distances and energies, per Hf, are from rougher runs with fewer k-points, on the structure relaxed from parallel spins. With the two compared states relaxed and with the full k-points, this state lies 6.0 meV per Hf below parallel spins."]}}